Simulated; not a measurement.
{"fragment": "Al(CH3)3F", "formula": "AlC3H9F", "face": "Rh(111)", "about": "Part of a network of reactions for the thermal atomic layer deposition of Rh on itself. The slab was cut from the crystal at rev-vdW-DF2's lattice (a = 3.811 Å), and is 6.6 Å thick, with its lowest 50% of atoms held. In rev-vdW-DF2's tests of this slab with Cl, CO and an adatom, a finer k-mesh than the energies' moved an energy of adsorption by up to 0.01 eV (0.6%), a wider cell (where the site was the same) by 0.04 eV (2.1%), and more held layers by 0.06 eV (3.0%), where the percentages are of those energies' mean size. The clean slab has no moment in rev-vdW-DF2, but r²SCAN+rVV10 has a magnetic state that is 3 meV an atom lower, which isn't used.", "method": "Plane-wave PAW DFT. rev-vdW-DF2 made the structures and vibrations, from starts that learned potentials proposed, and r²SCAN+rVV10, optB88-vdW and RPBE are single points on those structures. optB88-vdW is close kin to rev-vdW-DF2, so their agreement shows little, and RPBE has no dispersion, so it binds large fragments too weakly. A star marks what is adsorbed. Each fragment is alone in its cell on a clean face, where a film that grows is crowded and rough. Energies are electronic, with no zero-point energy unless they say so. The slab is Rh64, with its lowest 32 atoms held, in a cell of 1.01 nm² by 25 Å, with a dipole correction. Its k-mesh is 2×2 shifted for structures and 3×3 shifted for energies, which are extrapolated from a Gaussian smearing of 0.2 eV. Each energy had a search for lower electronic states. rev-vdW-DF2's also tested for a magnet, and the other methods have spin only where it found one. Free molecules and solids were relaxed in rev-vdW-DF2 too, in cells and meshes of their own, and each method has one cutoff for them and the slab. Atoms count as bonded within 1.22 times the sum of their covalent radii plus 0.1 Å, and hollows of different stacking aren't told apart. Wavenumbers are with the slab held still, so by the reduced mass the stretch of a bond to one of its atoms is too low, by up to about half where that atom is much the lighter.", "search": "The learned potential PET-MAD relaxed 112 starts, which were made by docking it at random sites. It then tried 96 changes to the lowest. Another learned potential relaxed 144 more starts. DFT relaxed 6 of the proposed structures.", "known_errors": ["Against 9 binding energies of H, O and small molecules on Ru, Rh and Ir, derived from measurements, the mean absolute error was 0.33 eV (29% of the mean size) in rev-vdW-DF2, 0.49 (43%) in r²SCAN+rVV10, 0.33 (29%) in optB88-vdW and 0.29 (25%) in RPBE. In rev-vdW-DF2, all of them were too strong. RPBE's error is mostly that of NH₃ and two alkanes, which it binds too weakly or not at all. In rev-vdW-DF2, 7 differences between them of over 0.2 eV (0.61 on average) were 25% off, and 100% had the right sign. So rev-vdW-DF2 missed our pass mark (0.2 eV and 25%, with differences under 50% off and 85% right in sign). Trends between faces are barely tested. No measured case had a halogen, a precursor or a large ligand, or was on Mo or a compound.", "In all 26 whole reactions that were checked against tabulated enthalpies (of metal halides, carbonyls and RuO₄), all four methods put the way from the gaseous precursor to the film too far uphill, by a mean 1.6 to 1.9 eV a molecule (47% to 57% of the mean size). Their spread doesn't show this error, and how it's shared among the steps is unknown.", "A random 75 early fragments were searched again, about three times as hard and from another seed. In rev-vdW-DF2 that found a state over 0.1 eV lower (3% of a mean formation energy) in 6 of them, by at most 0.8 eV. The larger ones among them had had about 50 to 65 starts on PET-MAD, where later ones have 112."], "first_starts_that_became_something_else_on_PET-MAD": {"Al(CH3)F* + 2 CH3*": 57, "Al(CH3)2F* + CH3*": 42}, "formation_energy_eV": {"reaction": "Al(solid) + 3 CH4(g) + HF(g) → Al(CH3)3F* + 2 H2(g)", "rev-vdW-DF2": -0.22, "r²SCAN+rVV10": -0.46, "optB88-vdW": -0.59, "RPBE": 1.1, "range": "1.69 eV, 285% of their mean size (0.37 eV without RPBE)", "signs": "differ, but only by RPBE's"}, "in_rev-vdW-DF2": {"bonded": "C to 1 Rh; F to 1 Rh", "bonds_to_the_slab_Å": {"C6–Rh(s)": [2.09], "F14–Rh(s)": [2.35]}, "own_bonds_Å": {"Al1–C2": 1.95, "Al1–C10": 1.95, "Al1–F14": 1.72}, "bader_charge_e": -0.25, "bader_charges_e": {"Al1": 2.34, "C2": -0.73, "C6": -0.22, "C10": -0.74, "F14": -0.86}, "work_function_eV": {"clean": 5.43, "with_it": 4.85}, "d_band_centre_of_the_bonded_atoms_when_clean_eV": -1.77, "largest_move_of_a_slab_atom_Å": 0.12, "wavenumbers_cm-1": "25 40 46 60 83 88 100 103 138 159 170 202 218 268 468 528 579 608 621 649 674 699 728 736 1056 1189 1192 1376 1385 1399 1404 1406 1420 2840 2866 2931 2956 2962 2999 3000 3001 3015", "structure_Å": "Al1 0.00 0.00 3.62; C2 0.87 0.80 5.17; H3 1.12 0.03 5.92; H4 0.22 1.53 5.68; H5 1.81 1.31 4.91; C6 -0.44 2.16 2.20; H7 0.59 1.98 2.55; H8 -0.75 3.14 2.59; H9 -1.20 1.43 2.53; C10 -1.72 -0.92 3.57; H11 -2.45 -0.49 4.27; H12 -1.60 -1.99 3.85; H13 -2.18 -0.92 2.56; F14 1.09 -0.48 2.38; Rh(s) -0.39 2.04 0.12; Rh(s) 0.98 -0.33 0.04"}, "doubts": ["Some of these results are doubtful; see the notes after them."], "notes_on_the_results": {"doubts": ["It has a pose 1.31 eV lower in rev-vdW-DF2 that counts as broken, though its Al–C distance is only 2.74 Å, so its energy depends on where a bond is taken to end.", "In DFT 1 of its 6 starts didn't stay whole, and the lowest of those became Al(CH3)F* + 2 CH3*, so this minimum may be a high and short-lived one, whose energy is no guide to how strongly the face binds it."]}, "run_times": ["a search for a fragment's poses with the learned potential PET-MAD (78 atoms): 1,180 s on 16 vCPUs (Intel Xeon).", "relaxations with a learned potential, and not DFT (78 atoms): 29 s on one shared H100.", "rev-vdW-DF2 relaxation of a slab, 7 runs (64 to 78 atoms): 27 to 542 s each on 16 vCPUs (AMD EPYC, Intel Xeon).", "rev-vdW-DF2 single point on a slab, with a search for lower electronic states, 3 runs (64 to 78 atoms): 18 to 604 s each on 16 vCPUs (AMD EPYC).", "r²SCAN+rVV10 single point on a slab, with a search for lower electronic states, 2 runs (64 to 78 atoms): 101 to 197 s each on 16 vCPUs (AMD EPYC).", "optB88-vdW single point on a slab, with a search for lower electronic states, 2 runs (64 to 78 atoms): 40 to 213 s each on 16 vCPUs (AMD EPYC, Intel Xeon).", "RPBE single point on a slab, with a search for lower electronic states, 2 runs (64 to 78 atoms): 29 to 82 s each on 16 vCPUs (AMD EPYC).", "rev-vdW-DF2 force constants of an adsorbate by finite differences in the DFT code, 3 runs (78 atoms): 409 to 1,064 s each on 16 vCPUs (AMD EPYC, Intel Xeon)."]}